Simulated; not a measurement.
{"formula": "Sr2FeSbO6", "space_group": "P2_1/c", "property": "magnetic ground state among collinear orders", "method": {"name": "r²SCAN+U (U = 2.5 eV on Fe)", "program": "dft", "known_error": "On oxides and halides with a U in our tests, it told rightly whether a magnet has a net moment or is an antiferromagnet in 158 of 184, missed measured ordered moments by 0.3 μB on average, and gave an order to 10 of 11 that really have none. Its competing phases and elements may have used any of our builds. Put on one zero, their energies agreed within 0.13 meV per atom in nine of ten, but about one magnetic run in fifty ended in another state."}, "notes": ["The moments are spins alone, and a site's is that within a sphere whose radius is about 0.4 of its atom's shortest bond.", "A label such as O1 counts that element's sites, in the structure's order.", "The values with spin–orbit coupling rest on a further run, with no atom moved and the spins started along c. All the others leave it out.", "In our tests on oxides, the gap in r²SCAN with a U missed measured ones by 0.5 eV on average, and was about as often too wide as too narrow."], "caution": "Some of these results are doubtful; see the notes after them.", "structure": {"cell": {"a": 5.629, "b": 5.601, "c": 9.712, "beta": 125.43}, "sites": [["Sr", "4e", 0.2474, 0.0091, 0.7498], ["Fe", "2a", 0, 0, 0], ["Sb", "2d", 0.5, 0, 0.5], ["O", "4e", 0.2129, 0.2341, 0.4742], ["O", "4e", 0.2407, 0.738, 0.4742], ["O", "4e", 0.3019, 0.0032, 0.2523]], "relaxed_in": "r²SCAN+U (U = 2.5 eV on Fe)", "starting_structure": "a calculated one from the Alexandria database"}, "values": {"magnetic_order": "antiferromagnetic", "kind_of_order_is_decided_in_this_method": true, "net_moment_μB_per_formula_unit": 0.0, "site_moments_μB": {"Fe": [4.01, -4.01], "O1": [0.07, -0.07], "O2": [0.07, -0.07], "O3": [0.08, -0.08]}, "with_spin_orbit": {"sizes_of_spin_moments_μB": {"Fe": 4.01}}, "without_it_on_the_same_k_points": {"sizes_of_spin_moments_μB": {"Fe": 4.01}}, "list_of_orders": [{"order": "the ground state's order (spins opposed in 3/5 of the Fe–Fe pairs at 5.61 Å and all at 5.63 Å)", "energy_meV_per_magnetic_atom": -42}, {"order": "spins opposed in 4/5 of the Fe–Fe pairs at 5.61 Å and none at 5.63 Å", "energy_meV_per_magnetic_atom": -41}, {"order": "spins opposed in 3/5 of the Fe–Fe pairs at 5.61 Å and none at 5.63 Å", "energy_meV_per_magnetic_atom": -31}, {"order": "spins opposed in 2/5 of the Fe–Fe pairs at 5.61 Å and all at 5.63 Å", "energy_meV_per_magnetic_atom": -30}, {"order": "parallel spins", "energy_meV_per_magnetic_atom": 0}]}, "ground_state": {"method": "r²SCAN+U", "program": "dft", "energy_above_hull_meV_per_atom": 0}, "notes_on_the_results": {"notes": ["By their coarse meshes of k-points, the list's energies can be several meV off.", "Spins are opposed in 3/5 of the Fe–Fe pairs at 5.60 Å and in all at 5.63 Å. The spins form alternating (1 1 −1) layers, 4.0 Å apart.", "This is the lowest state found from nine collinear starts. The list's distances and energies, per Fe, are from rougher runs with fewer k-points, on the structure relaxed from parallel spins. With the two compared states relaxed and with the full k-points, this state lies 42 meV per Fe below parallel spins. The list leaves out further states, from −21 up."]}}